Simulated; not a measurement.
{"formula": "C13H10N4", "space_group": "Cc", "property": "effective masses", "method": {"name": "r²SCAN+rVV10 without spin–orbit coupling or phonons, as the bare bands' conductivity masses, averaged over each edge's carriers at 300 K", "program": "The DFT code and BoltzTraP2 26.3.1", "known_error": "We have no test on crystals of molecules, whose masses depend strongly on the functional, and whose real carriers often hop as small polarons."}, "notes": ["A carrier's mass is the harmonic mean over directions.", "The distance to the next band is the least at one k-point, among the states within 0.1 eV of the edge.", "Values are capped at 50 mₑ. A heavier mass is only rough, and the interpolation's noise can make it far too light.", "Coordinates of k are in the reciprocal axes of the conventional cell."], "caution": "The crystal's structure or ground state is in some doubt; see the notes after the results.", "structure": {"cell": {"a": 11.306, "b": 12.069, "c": 7.854, "beta": 90.07}, "sites": [["C", "4a", 0, 0.0938, 0], ["C", "4a", 0.0175, 0.3157, 0.0932], ["C", "4a", 0.0513, 0.1213, 0.1542], ["C", "4a", 0.0603, 0.2329, 0.2013], ["C", "4a", 0.1355, 0.3777, 0.4122], ["C", "4a", 0.1797, 0.3603, 0.5945], ["C", "4a", 0.1881, 0.2359, 0.6042], ["C", "4a", 0.2332, 0.168, 0.7325], ["C", "4a", 0.2821, 0.2014, 0.8857], ["C", "4a", 0.29, 0.3125, 0.9412], ["C", "4a", 0.3289, 0.1225, 1.0001], ["C", "4a", 0.457, 0.3242, 0.3913], ["C", "4a", 0.4656, 0.2134, 0.4393], ["H", "4a", 0.0221, 0.4021, 0.1291], ["H", "4a", 0.0554, 0.4277, 0.405], ["H", "4a", 0.0851, 0.058, 0.2386], ["H", "4a", 0.1167, 0.3915, 0.6886], ["H", "4a", 0.2024, 0.413, 0.3278], ["H", "4a", 0.2332, 0.0798, 0.7063], ["H", "4a", 0.2642, 0.4012, 0.6163], ["H", "4a", 0.417, 0.3469, 0.2706], ["H", "4a", 0.4305, 0.1488, 0.3579], ["H", "4a", 0.4924, 0.4927, 0.4657], ["N", "4a", 0.1101, 0.2625, 0.3572], ["N", "4a", 0.1452, 0.187, 0.4665], ["N", "4a", 0.2975, 0.4022, 0.9932], ["N", "4a", 0.3701, 0.0597, 0.0953]], "relaxed_in": "r²SCAN+rVV10", "starting_structure": "a measured one from the Crystallography Open Database"}, "values": {"electron_mass_mₑ": 2.1, "electron_masses_by_direction_mₑ": {"at 16° from [101]": 0.87, "at 4° from [10−1]": 3.5, "along b": "over 50"}, "electron_density_of_states_mass_mₑ": 5.0, "effective_density_of_conduction_states_at_300_K_per_cm3": 2.8e+20, "conduction_bottom_at": "zone-boundary point k = (0.5, 0.5, −0.5)", "distance_to_the_next_conduction_band_eV": 0.13, "hole_mass_mₑ": 2.5, "hole_masses_by_direction_mₑ": {"along c": 1.0, "along a": 4.3, "along b": "over 50"}, "hole_density_of_states_mass_mₑ": 5.4, "effective_density_of_valence_states_at_300_K_per_cm3": 3.2e+20, "valence_top_at": "zone-boundary point k = (0.5, 0.5, −0.5)", "distance_to_the_next_valence_band_eV": 0.0}, "ground_state": {"method": "r²SCAN+rVV10", "program": "dft", "energy_above_hull_meV_per_atom": 296, "magnetic_order": "none"}, "notes_on_the_results": {"notes": ["Electrons, whose edge lies at the zone-boundary point k = (0.5, 0.5, −0.5): 0.87 mₑ at 16° from [101], 3.46 at 4° from [10−1] and 78 along b, with a harmonic mean of 2.06. Their density-of-states mass, with all bands and valleys, is 5.02 mₑ. At the edge's own wavevector, the next band lies 0.36 eV higher. Among the states within 0.1 eV of the edge, that vertical distance falls to about 0.13 eV.", "Holes, whose edge lies at the zone-boundary point k = (0.5, 0.5, −0.5): 1.03 mₑ along c, 4.33 along a and 160 along b, with a harmonic mean of 2.48. Their density-of-states mass, with all bands and valleys, is 5.43 mₑ. At the edge's own wavevector, the next band lies 0.17 eV lower. Among the states within 0.1 eV of the edge, that vertical distance falls to zero.", "The remaining notes are on the crystal's structure and ground state.", "In our tests on crystals of molecules, so narrow a gap in r²SCAN+rVV10 was typically 25 to 40% narrower than HSE06's, which may itself be too narrow."]}, "run_times": {"this_property": ["r²SCAN+rVV10 single point with band energies, 7 runs (54 atoms, 16 k-points): from 7 s (bands at 1 k-point) to 1.8 min (bands at 320 k-points) on 16 vCPUs (Intel Xeon), summing to 6.2 min.", "BoltzTraP2, band interpolation and Boltzmann transport (54 atoms, 4 bands, 569 irreducible k-points): 9 s on 4 vCPUs (AMD EPYC).", "Together these used 99 vCPU-minutes."]}}